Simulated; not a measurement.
{"formula": "HfS2", "space_group": "R-3m", "property": "point defect", "of": {"defect": "F on S's site"}, "method": {"name": "r²SCAN+rVV10 supercell at one k-point, searched from several starting structures in PBEsol, corrected for its size, and set against HSE06's band edges", "program": "VASP 6.6.1, with our DFT code for the band edges and the permittivity, and pydefect 0.10.1 for the correction", "known_error": "Twenty donors' levels were 0.15 eV from measured ones on average, but the seven deeper than 0.1 eV were 0.4 off and the worst 1.4; formation energies were 0.5 eV off for Schottky and Frenkel pairs, nearly all in halides, and a like calculation of neutral oxygen vacancies was 0.8 eV off."}, "notes": ["Charges from +1 to −1 were calculated, in a supercell of 48 atoms whose images lie 10.3 Å apart. There, at one mean-value k-point, away from Γ, VASP relaxed eight defect structures with PBEsol, and then, with r²SCAN+rVV10, the best at each charge that the defect held. A relaxation stops, often at its first step in the second functional, once it is predicted to gain under 4 meV more in the first or 8 meV in the second, and that gain is counted. One that runs out of steps may have up to 50 meV left. The size correction (after Kumagai and Oba) uses a static permittivity of 5 to 36 by axis.", "Only the nearest neighbours are listed, so longer bonds may be left out.", "The remaining notes are on the crystal's structure and ground state.", "The gap in r²SCAN+rVV10 is typically 20 to 30% too narrow, by our tests."], "caution": "Some of these results are doubtful; see the notes after them.", "values": {"host_band_gap_eV": 1.78, "stable_charges": [1, 0], "transition_levels": [{"charges": "+1/0", "above_valence_band_eV": 1.76, "below_conduction_band_eV": 0.02, "kind": "shallow donor"}], "formation_energy_with_fermi_level_at_valence_band_top_eV": {"+1": -0.79, "0": 0.97}, "formation_energy_with_fermi_level_in_mid_gap_eV": 0.1, "growth_for_these_energies": {"favours_the_defect": "most", "chemical_potentials_from_elements_at_0_K_eV": {"F": -4.71, "S": -1.81}, "in_equilibrium_with": ["solid HfF₄ (structure by analogy)", "solid Hf₅S₈ (structure by analogy)"]}}, "structure": {"cell": {"a": 3.633, "c": 18.021}, "sites": [["Hf", "3a", 0, 0, 0], ["S", "6c", 0, 0, 0.2536]], "relaxed_in": "r²SCAN+rVV10", "starting_structure": "a calculated one from the Alexandria database"}, "ground_state": {"method": "r²SCAN+rVV10", "program": "our DFT code", "energy_above_hull_meV_per_atom": 7, "magnetic_order": "none"}, "notes_on_the_results": {"notes": ["Aligned by the mean electrostatic potential, HSE06's valence-band top lies 0.31 eV below r²SCAN+rVV10's, and its conduction-band bottom 0.19 eV above r²SCAN+rVV10's, whose gap is 1.28 eV with the supercell's settings. These values leave out spin–orbit coupling, which hardly changes the ground state's gap. Unless it is said below, a deep level stays put while those edges move, so its depth changes by that edge's shift.", "The level (+1/0) is shallow: no deeper state of its electron was found by a search that began in PBEsol, and a hydrogen-like model with a calculated band mass of 0.48 free-electron masses binds it by roughly 0.019 eV.", "At a charge of +1, it has 3 Hf at 2.30 to 2.34 Å, where S had 3 Hf at 2.54 Å, and lies 0.7 Å off the site.", "At a charge of −1 the extra electrons spread widely from each of the search's usual starting structures that settled in PBEsol, whose conduction band lies too low. So four distorted starting structures were relaxed again at a k-point where that band lies 0.28 eV higher. None gave a settled structure with those electrons localised in the gap. A DX centre isn't ruled out.", "F₂ is taken as no richer than at 1000 K and 1 bar, and all else is at 0 K. With the Fermi level less than 0.79 eV above the valence-band top its energy is below zero, so it would form until it had pushed the Fermi level back.", "The remaining notes are on the crystal's structure and ground state.", "The crystal lies 7 meV per atom above another structure of this formula, in space group P-3m1."]}, "run_times": {"this_property": ["Our DFT code, r²SCAN single point, 2 runs (3 atoms): 3 s (196 k-points) and 4 s (500 k-points) on 4 vCPUs (AMD EPYC).", "Our DFT code, r²SCAN single point with band energies, 3 runs (3 atoms): from 5 s (196 k-points, bands at 16 k-points) to 6 s (196 k-points, bands at 99 k-points) on 4 vCPUs (AMD EPYC), summing to 16 s.", "Our DFT code, HSE06 single point with band energies (3 atoms, 256 k-points, bands at 3 k-points): 31 s on 16 vCPUs (AMD EPYC).", "Our DFT code, r²SCAN DFPT Γ-point phonons, permittivity and Born charges with their ground state (3 atoms, 242 k-points, further k-points of its own for the field's response): 21 s on 4 vCPUs (AMD EPYC).", "pydefect, finite-size charge corrections, 7 runs: 2 s each on 4 vCPUs, summing to 14 s.", "Its runs, timed or not, include those on the perfect crystal, and any on an element, but not those behind its hull of competing phases."]}}